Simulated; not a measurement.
{"formula": "Sc6FeRu5", "space_group": "Immm", "property": "altermagnetism and spin splitting", "method": {"name": "r²SCAN", "program": "dft", "known_error": "Its classing of a given order agreed with a second analysis for all 137 antiferromagnets in our tests, so it is as sure as the calculated order and structure."}, "notes": ["The remaining notes are on the crystal's structure and ground state.", "r²SCAN puts the magnetic metals Cr, Fe and Co too low in energy beside many of their compounds, so one that has been made can seem unstable, most of all where that element is among its competing phases.", "r²SCAN can give a metal moments that are too large, or that the real one lacks, and can choose the wrong order."], "structure": {"cell": {"a": 4.488, "b": 6.458, "c": 13.613}, "sites": [["Sc", "4g", 0, 0.26, 0], ["Sc", "8l", 0, 0.245, 0.33], ["Fe", "2b", 0, 0.5, 0.5], ["Ru", "2c", 0.5, 0.5, 0], ["Ru", "4i", 0, 0, 0.1611], ["Ru", "4j", 0.5, 0, 0.3322]], "relaxed_in": "r²SCAN", "starting_structure": "a calculated one from the Alexandria database"}, "values": {"is_altermagnet": false, "largest_spin_moment_within_a_sphere_μB": 2.78}, "ground_state": {"method": "r²SCAN", "program": "dft", "energy_above_hull_meV_per_atom": 33, "magnetic_order": "antiferromagnetic"}, "notes_on_the_results": {"notes": ["In the calculated order, spins are parallel out to 6.46 Å, and opposed in 2/3 of the Fe–Fe pairs at 7.86 Å and in none at 8.98 Å. The real crystal's pattern can be another.", "It isn't an altermagnet, since a translation takes one spin's atoms to the other's, which makes the two spins' bands the same at every k-point. None of the orders that were searched is one."]}}